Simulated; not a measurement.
{"material": "amorphous Ti₁O₁.₇₁N₀.₁₉ on SiGe₃", "family": "amorphous insulators on silicon, germanium and other cubic channels", "design": {"channel": "SiGe3", "host": "Ti", "guest": null, "share": 0.1, "nitrogen": 0.1}, "what": "one periodic stack of amorphous Ti₁O₁.₇₁N₀.₁₉ and SiGe₃(001), with two interfaces", "formula": "Ti44Ge64N10O89Si24", "method": "A stack is periodic, with two abrupt interfaces on SiGe₃(001), and has no native oxide, interlayer, hydrogen or fixed charge. The insulator has just enough extra anions to take the electrons of the faces' cut bonds. The channel is an unstrained, ordered cell of eight atoms, and not a random alloy. The insulator was melted and quenched between the faces by the learned potential PET-MAD, with every mass set to 25 u, under restraints that keep the channel whole, its back bonds free of anions, the anions apart and the film unpolarised. Then r²SCAN relaxed it for up to about eight steps at one k-point, with the channel's inner planes held, and lined up the two sides by the potentials at their atoms. The insulator's edges are medians over 6 cells of the glass alone, which PET-MAD quenched and r²SCAN relaxed. They are from PBE0 with 1/ε∞ of exact exchange, in one snapshot of PET-MAD's zero-point and 300 K vibrations. The channel's edges are HSE06's at r²SCAN's lattice, with the valence edge raised as spin–orbit coupling raises r²SCAN's. The code is our DFT code, but for the channel's lattice and spin–orbit shift and the glass's ε∞, which are VASP's.", "check_against_measurements": {"summary": "This method failed its check, against internal photoemission from one group on 12 channels and photoemission from seven groups on silicon. Between channels, a change in the insulator's conduction edge over the channel's valence edge was 0.68 eV off (root mean square), where 0.5 was allowed and predicting no change gives 0.70. A change of insulator was 0.69 eV off for electrons, against 0.64, and 0.87 for holes, against 0.92. Without silica, both were about twice as far off as predicting no change. Against internal photoemission, the conduction edges of insulators other than silica lay 0.5 eV too low on silicon, on average, and 0.5 eV too high on germanium. Barriers for holes were 0.7 eV too high on average, and Al₂O₃'s and HfO₂'s on silicon 0.9 to 2.3 eV too high. Nine of the alloy channels weren't compared, SiGe among them. The channel's gap, which the barrier for electrons subtracts, is unchecked, as are the density, the permittivity and the bonds.", "properties": {}}, "caveats": ["The potential feels no long-range field, and it sets where the ions near the interface end up, and so the interface's dipole. Melting eight pairs again in r²SCAN moved their mean barriers by up to 0.7 eV, and the standard errors leave that out.", "A stack has a gap if r²SCAN gives it over 0.3 eV at its one k-point. The others are averaged in, and the mean is unsound if they are the majority.", "By our own rule, a cell is partly crystallised if its cations' strongest Bragg peak is over half a perfect crystal's. Glassy ones have 0.15 to 0.4 of it, and some lie between.", "The hybrid's gaps of these glasses can miss those of real films by about 2 eV either way. Silica's is 9.9 eV against a measured 8.9 (Afanas'ev and Stesmans, 2000)."], "this_stack": {"electron_barrier_ev": 0.027, "hole_barrier_ev": 3.065, "r2scan_gap_at_one_k_point_ev": 0.111}, "mean_of_all_stacks": {"electron_barrier_ev": 0.588, "hole_barrier_ev": 2.506, "percent_with_a_gap": 90.0}, "partly_crystallised": false, "strongest_bragg_peak_of_the_cations": 0.316, "mean_atom_of_the_channel_faces": {"bonds_to_insulator_anions": 2.062, "bonds_to_insulator_cations": 0.188, "bonds_along_the_face": 0.0, "share_with_under_four_bonds": 0.0}, "largest_force_left_ev_angstrom": 0.225, "quench_ps": 13.8, "structure_from_learned_potential": {"lattice_angstrom": [[11.229, 0.0, 0.0], [0.0, 11.229, 0.0], [0.0, 0.0, 31.735]], "sites_fractional": [["Ge", 0.0253, 0.0488, 0.4497], ["Ge", 0.2344, 0.2577, 0.4356], ["Ge", 0.9623, 0.4435, 0.4428], ["Ge", 0.2633, 0.7523, 0.444], ["Ge", 0.5393, 0.0426, 0.4459], ["Ge", 0.7511, 0.2426, 0.4333], ["Ge", 0.4587, 0.4515, 0.4456], ["Ge", 0.7429, 0.7834, 0.4508], ["Ge", 0.375, 0.1243, 0.4001], ["Ge", 0.3724, 0.6135, 0.3991], ["Ge", 0.8807, 0.114, 0.3933], ["Ge", 0.8568, 0.6194, 0.4081], ["Si", 0.1142, 0.3791, 0.3913], ["Si", 0.1309, 0.8906, 0.4055], ["Si", 0.6175, 0.374, 0.3976], ["Si", 0.6259, 0.8889, 0.398], ["Si", 0.2504, 0.9993, 0.3562], ["Si", 0.2464, 0.5002, 0.3529], ["Si", 0.7494, 0.9965, 0.3522], ["Si", 0.7441, 0.5005, 0.3566], ["Ge", 0.9979, 0.2475, 0.3508], ["Ge", 0.9988, 0.7513, 0.362], ["Ge", 0.4975, 0.2488, 0.3539], ["Ge", 0.5013, 0.7508, 0.357], ["Ge", 0.1264, 0.1236, 0.3096], ["Ge", 0.3736, 0.3764, 0.3096], ["Ge", 0.1264, 0.6236, 0.3096], ["Ge", 0.3736, 0.8764, 0.3096], ["Ge", 0.6264, 0.1236, 0.3096], ["Ge", 0.8736, 0.3764, 0.3096], ["Ge", 0.6264, 0.6236, 0.3096], ["Ge", 0.8736, 0.8764, 0.3096], ["Ge", 0.0014, 0.9986, 0.2644], ["Ge", 0.2486, 0.2514, 0.2644], ["Ge", 0.0014, 0.4986, 0.2644], ["Ge", 0.2486, 0.7514, 0.2644], ["Ge", 0.5014, 0.9986, 0.2644], ["Ge", 0.7486, 0.2514, 0.2644], ["Ge", 0.5014, 0.4986, 0.2644], ["Ge", 0.7486, 0.7514, 0.2644], ["Ge", 0.3736, 0.1236, 0.2202], ["Ge", 0.3736, 0.6236, 0.2202], ["Ge", 0.8736, 0.1236, 0.2202], ["Ge", 0.8736, 0.6236, 0.2202], ["Si", 0.1264, 0.3764, 0.2202], ["Si", 0.1264, 0.8764, 0.2202], ["Si", 0.6264, 0.3764, 0.2202], ["Si", 0.6264, 0.8764, 0.2202], ["Si", 0.2486, 0.9986, 0.1769], ["Si", 0.2486, 0.4986, 0.1769], ["Si", 0.7486, 0.9986, 0.1769], ["Si", 0.7486, 0.4986, 0.1769], ["Ge", 0.0014, 0.2514, 0.1769], ["Ge", 0.0014, 0.7514, 0.1769], ["Ge", 0.5014, 0.2514, 0.1769], ["Ge", 0.5014, 0.7514, 0.1769], ["Ge", 0.1264, 0.1236, 0.1327], ["Ge", 0.3736, 0.3764, 0.1327], ["Ge", 0.1264, 0.6236, 0.1327], ["Ge", 0.3736, 0.8764, 0.1327], ["Ge", 0.6264, 0.1236, 0.1327], ["Ge", 0.8736, 0.3764, 0.1327], ["Ge", 0.6264, 0.6236, 0.1327], ["Ge", 0.8736, 0.8764, 0.1327], ["Ge", 0.0048, 0.9958, 0.0904], ["Ge", 0.2494, 0.2508, 0.0857], ["Ge", 0.003, 0.4965, 0.0855], ["Ge", 0.2545, 0.7458, 0.0877], ["Ge", 0.4996, 0.0011, 0.0859], ["Ge", 0.7472, 0.2532, 0.0864], ["Ge", 0.5004, 0.5016, 0.0874], ["Ge", 0.7472, 0.7503, 0.0893], ["Ge", 0.3718, 0.1232, 0.0395], ["Ge", 0.3501, 0.5979, 0.0429], ["Ge", 0.8721, 0.1129, 0.0487], ["Ge", 0.8669, 0.6206, 0.0451], ["Si", 0.126, 0.3734, 0.0396], ["Si", 0.1319, 0.8774, 0.0473], ["Si", 0.6311, 0.3864, 0.042], ["Si", 0.62, 0.8664, 0.0454], ["Si", 0.2244, 0.0099, 0.9999], ["Si", 0.2384, 0.4436, 0.9811], ["Si", 0.7643, 0.9737, 0.0085], ["Si", 0.7277, 0.5333, 0.9968], ["Ge", 0.0113, 0.2158, 0.0031], ["Ge", 0.9834, 0.7689, 0.0078], ["Ge", 0.4812, 0.2845, 0.0005], ["Ge", 0.499, 0.7196, 0.0062], ["O", 0.7852, 0.4161, 0.8699], ["Ti", 0.5166, 0.8588, 0.6507], ["O", 0.1719, 0.37, 0.9418], ["O", 0.1243, 0.1088, 0.9895], ["Ti", 0.2488, 0.9219, 0.6942], ["O", 0.948, 0.2255, 0.9513], ["Ti", 0.8293, 0.5505, 0.8963], ["N", 0.5679, 0.1343, 0.8688], ["N", 0.3528, 0.133, 0.813], ["Ti", 0.8415, 0.9161, 0.5102], ["O", 0.4933, 0.0093, 0.9409], ["Ti", 0.4704, 0.2447, 0.8422], ["O", 0.1115, 0.055, 0.82], ["O", 0.7053, 0.9378, 0.7456], ["O", 0.3384, 0.6934, 0.8383], ["N", 0.1187, 0.1823, 0.4678], ["Ti", 0.5802, 0.6444, 0.595], ["O", 0.1415, 0.9595, 0.6521], ["O", 0.1244, 0.7045, 0.8762], ["Ti", 0.9171, 0.3437, 0.7096], ["O", 0.5556, 0.1191, 0.7549], ["Ti", 0.8101, 0.067, 0.7367], ["O", 0.0027, 0.7337, 0.9535], ["O", 0.0586, 0.4356, 0.489], ["O", 0.9133, 0.9856, 0.7711], ["Ti", 0.3865, 0.1731, 0.7591], ["Ti", 0.4078, 0.4603, 0.5443], ["Ti", 0.3727, 0.6415, 0.6863], ["O", 0.5542, 0.2501, 0.9522], ["Ti", 0.627, 0.4799, 0.8372], ["N", 0.7858, 0.2449, 0.7253], ["O", 0.2687, 0.9391, 0.9591], ["Ti", 0.1431, 0.5767, 0.9089], ["Ti", 0.1433, 0.4381, 0.7766], ["O", 0.9856, 0.136, 0.6211], ["Ti", 0.0107, 0.6744, 0.8351], ["O", 0.2252, 0.8626, 0.7941], ["O", 0.4896, 0.5596, 0.7237], ["O", 0.3347, 0.3584, 0.4626], ["O", 0.2649, 0.7611, 0.7009], ["O", 0.3299, 0.244, 0.8801], ["Ti", 0.6134, 0.1159, 0.9297], ["Ti", 0.9808, 0.2349, 0.5014], ["O", 0.6918, 0.4526, 0.7766], ["O", 0.6445, 0.3031, 0.8263], ["O", 0.0905, 0.4276, 0.7218], ["O", 0.1131, 0.3525, 0.8311], ["O", 0.8906, 0.7136, 0.8824], ["Ti", 0.6225, 0.6683, 0.7234], ["O", 0.2808, 0.1924, 0.6645], ["O", 0.2709, 0.5471, 0.5397], ["Ti", 0.0309, 0.0732, 0.671], ["Ti", 0.262, 0.9284, 0.5942], ["Ti", 0.5324, 0.9489, 0.7378], ["O", 0.1533, 0.6739, 0.4732], ["O", 0.7743, 0.1217, 0.9023], ["O", 0.863, 0.5034, 0.7123], ["O", 0.6499, 0.1488, 0.4625], ["O", 0.3869, 0.8846, 0.5627], ["Ti", 0.8951, 0.8352, 0.9236], ["Ti", 0.2365, 0.0915, 0.8543], ["O", 0.6179, 0.6227, 0.9891], ["Ti", 0.8255, 0.5591, 0.646], ["O", 0.1564, 0.3317, 0.6238], ["Ti", 0.9446, 0.3831, 0.8365], ["O", 0.1455, 0.8163, 0.5869], ["O", 0.9063, 0.2299, 0.8532], ["O", 0.7018, 0.06, 0.9756], ["O", 0.7268, 0.839, 0.9206], ["Ti", 0.2951, 0.2205, 0.6002], ["O", 0.7285, 0.8564, 0.8317], ["O", 0.4881, 0.9971, 0.4952], ["O", 0.6736, 0.6104, 0.877], ["O", 0.9013, 0.3886, 0.6476], ["O", 0.5588, 0.0114, 0.6765], ["O", 0.453, 0.1751, 0.6148], ["O", 0.3084, 0.4823, 0.7821], ["Ti", 0.1971, 0.3367, 0.6847], ["O", 0.9353, 0.6693, 0.6338], ["O", 0.4471, 0.7698, 0.9567], ["O", 0.7316, 0.5661, 0.6012], ["O", 0.9772, 0.8023, 0.8023], ["O", 0.1244, 0.9902, 0.7287], ["O", 0.0415, 0.2294, 0.6949], ["O", 0.9376, 0.3841, 0.779], ["Ti", 0.3611, 0.8483, 0.8258], ["O", 0.3585, 0.9362, 0.6455], ["Ti", 0.4868, 0.8437, 0.5172], ["O", 0.9771, 0.2977, 0.5563], ["O", 0.2687, 0.29, 0.7406], ["O", 0.438, 0.6898, 0.6385], ["Ti", 0.3799, 0.5419, 0.8306], ["O", 0.6965, 0.627, 0.6776], ["O", 0.9011, 0.849, 0.5588], ["O", 0.4777, 0.3116, 0.7799], ["N", 0.7587, 0.6943, 0.7615], ["N", 0.5211, 0.7957, 0.708], ["O", 0.3748, 0.3954, 0.9836], ["O", 0.4903, 0.5039, 0.5896], ["Ti", 0.3996, 0.8943, 0.9252], ["O", 0.7472, 0.133, 0.7934], ["Ti", 0.1305, 0.5661, 0.5142], ["O", 0.0206, 0.6209, 0.5512], ["O", 0.8951, 0.8424, 0.4627], ["Ti", 0.8067, 0.8425, 0.7831], ["O", 0.4828, 0.4215, 0.8596], ["O", 0.8671, 0.8815, 0.9881], ["O", 0.8894, 0.0227, 0.6892], ["O", 0.2111, 0.5785, 0.963], ["Ti", 0.6535, 0.2553, 0.7649], ["N", 0.3046, 0.474, 0.6867], ["O", 0.1175, 0.1763, 0.8901], ["Ti", 0.6512, 0.7809, 0.8752], ["O", 0.3828, 0.7839, 0.4793], ["O", 0.3689, 0.0293, 0.7229], ["O", 0.883, 0.5612, 0.8247], ["O", 0.3016, 0.9495, 0.8726], ["O", 0.0031, 0.4955, 0.8894], ["O", 0.3397, 0.3168, 0.5587], ["N", 0.6832, 0.8519, 0.4997], ["Ti", 0.9984, 0.2934, 0.6109], ["Ti", 0.4461, 0.1397, 0.6682], ["Ti", 0.8249, 0.5376, 0.7676], ["Ti", 0.0849, 0.9403, 0.7821], ["O", 0.5453, 0.7026, 0.546], ["O", 0.4756, 0.8881, 0.7875], ["O", 0.2546, 0.4943, 0.8768], ["O", 0.0948, 0.5783, 0.7968], ["O", 0.797, 0.5178, 0.952], ["O", 0.5045, 0.4818, 0.4973], ["O", 0.4984, 0.832, 0.8754], ["N", 0.8686, 0.3195, 0.4647], ["O", 0.4795, 0.2772, 0.7007], ["N", 0.9252, 0.072, 0.4981], ["O", 0.5301, 0.5878, 0.8121], ["O", 0.625, 0.805, 0.6173], ["Ti", 0.1956, 0.3278, 0.8868], ["Ti", 0.9491, 0.1397, 0.9038], ["Ti", 0.7236, 0.1721, 0.8488], ["O", 0.9617, 0.9742, 0.9082], ["Ti", 0.9985, 0.746, 0.5852], ["Ti", 0.405, 0.4112, 0.7281], ["O", 0.2328, 0.085, 0.5803]]}, "structure_after_r2scan": {"lattice_angstrom": [[11.229, 0.0, 0.0], [0.0, 11.229, 0.0], [0.0, 0.0, 31.735]], "sites_fractional": [["Ge", 0.0286, 0.0449, 0.4466], ["Ge", 0.2367, 0.2555, 0.4337], ["Ge", 0.9665, 0.4385, 0.4421], ["Ge", 0.2709, 0.7499, 0.4431], ["Ge", 0.5435, 0.0389, 0.4446], ["Ge", 0.7559, 0.2403, 0.4331], ["Ge", 0.4628, 0.4485, 0.4432], ["Ge", 0.7483, 0.7777, 0.4472], ["Ge", 0.3775, 0.1214, 0.4001], ["Ge", 0.3739, 0.61, 0.3983], ["Ge", 0.8821, 0.1113, 0.3925], ["Ge", 0.8602, 0.6126, 0.4077], ["Si", 0.1158, 0.3765, 0.3906], ["Si", 0.1372, 0.8873, 0.4052], ["Si", 0.6219, 0.3711, 0.3973], ["Si", 0.6297, 0.8863, 0.397], ["Si", 0.252, 0.9992, 0.3555], ["Si", 0.2461, 0.4993, 0.3522], ["Si", 0.7498, 0.9967, 0.3513], ["Si", 0.7446, 0.4995, 0.3557], ["Ge", 0.9975, 0.2469, 0.3502], ["Ge", 0.0003, 0.7503, 0.3618], ["Ge", 0.4986, 0.248, 0.3537], ["Ge", 0.5014, 0.7503, 0.3561], ["Ge", 0.1264, 0.1236, 0.3096], ["Ge", 0.3736, 0.3764, 0.3096], ["Ge", 0.1264, 0.6236, 0.3096], ["Ge", 0.3736, 0.8764, 0.3096], ["Ge", 0.6264, 0.1236, 0.3096], ["Ge", 0.8736, 0.3764, 0.3096], ["Ge", 0.6264, 0.6236, 0.3096], ["Ge", 0.8736, 0.8764, 0.3096], ["Ge", 0.0014, 0.9986, 0.2644], ["Ge", 0.2486, 0.2514, 0.2644], ["Ge", 0.0014, 0.4986, 0.2644], ["Ge", 0.2486, 0.7514, 0.2644], ["Ge", 0.5014, 0.9986, 0.2644], ["Ge", 0.7486, 0.2514, 0.2644], ["Ge", 0.5014, 0.4986, 0.2644], ["Ge", 0.7486, 0.7514, 0.2644], ["Ge", 0.3736, 0.1236, 0.2202], ["Ge", 0.3736, 0.6236, 0.2202], ["Ge", 0.8736, 0.1236, 0.2202], ["Ge", 0.8736, 0.6236, 0.2202], ["Si", 0.1264, 0.3764, 0.2202], ["Si", 0.1264, 0.8764, 0.2202], ["Si", 0.6264, 0.3764, 0.2202], ["Si", 0.6264, 0.8764, 0.2202], ["Si", 0.2486, 0.9986, 0.1769], ["Si", 0.2486, 0.4986, 0.1769], ["Si", 0.7486, 0.9986, 0.1769], ["Si", 0.7486, 0.4986, 0.1769], ["Ge", 0.0014, 0.2514, 0.1769], ["Ge", 0.0014, 0.7514, 0.1769], ["Ge", 0.5014, 0.2514, 0.1769], ["Ge", 0.5014, 0.7514, 0.1769], ["Ge", 0.1264, 0.1236, 0.1327], ["Ge", 0.3736, 0.3764, 0.1327], ["Ge", 0.1264, 0.6236, 0.1327], ["Ge", 0.3736, 0.8764, 0.1327], ["Ge", 0.6264, 0.1236, 0.1327], ["Ge", 0.8736, 0.3764, 0.1327], ["Ge", 0.6264, 0.6236, 0.1327], ["Ge", 0.8736, 0.8764, 0.1327], ["Ge", 0.0028, 0.9977, 0.0895], ["Ge", 0.2488, 0.252, 0.085], ["Ge", 0.0033, 0.4964, 0.0855], ["Ge", 0.2539, 0.7456, 0.0867], ["Ge", 0.4997, 0.0021, 0.0862], ["Ge", 0.7469, 0.2537, 0.0863], ["Ge", 0.4989, 0.5039, 0.0872], ["Ge", 0.7477, 0.7513, 0.0892], ["Ge", 0.3747, 0.126, 0.0385], ["Ge", 0.3548, 0.6024, 0.0397], ["Ge", 0.8707, 0.1154, 0.0461], ["Ge", 0.8691, 0.6231, 0.0441], ["Si", 0.1252, 0.3749, 0.0376], ["Si", 0.1331, 0.8806, 0.0458], ["Si", 0.6296, 0.3886, 0.0418], ["Si", 0.6229, 0.8709, 0.0449], ["Si", 0.2272, 0.0155, 0.9993], ["Si", 0.2451, 0.4571, 0.9827], ["Si", 0.7634, 0.9764, 0.0053], ["Si", 0.7264, 0.5352, 0.9976], ["Ge", 0.0134, 0.2156, 0.0007], ["Ge", 0.9847, 0.7722, 0.0069], ["Ge", 0.4818, 0.2888, 0.9994], ["Ge", 0.5073, 0.7257, 0.0054], ["O", 0.7927, 0.3895, 0.8745], ["Ti", 0.5285, 0.8477, 0.6507], ["O", 0.1644, 0.394, 0.9395], ["O", 0.1279, 0.1124, 0.9855], ["Ti", 0.2553, 0.9056, 0.6957], ["O", 0.9479, 0.2212, 0.9481], ["Ti", 0.8244, 0.5328, 0.8967], ["N", 0.5799, 0.1861, 0.8651], ["N", 0.3594, 0.1271, 0.813], ["Ti", 0.8466, 0.9064, 0.5078], ["O", 0.4962, 0.0284, 0.9296], ["Ti", 0.4583, 0.2597, 0.8399], ["O", 0.12, 0.0609, 0.8176], ["O", 0.7113, 0.9441, 0.7471], ["O", 0.3346, 0.6967, 0.8369], ["N", 0.1202, 0.1786, 0.4656], ["Ti", 0.5919, 0.6359, 0.594], ["O", 0.1577, 0.9665, 0.653], ["O", 0.1218, 0.7007, 0.8738], ["Ti", 0.934, 0.3407, 0.7077], ["O", 0.5499, 0.1219, 0.7411], ["Ti", 0.8178, 0.0701, 0.7387], ["O", 0.0036, 0.7353, 0.9522], ["O", 0.0668, 0.4422, 0.4868], ["O", 0.9171, 0.9939, 0.7746], ["Ti", 0.386, 0.1516, 0.7577], ["Ti", 0.419, 0.4538, 0.5426], ["Ti", 0.3757, 0.6262, 0.6843], ["O", 0.5653, 0.2578, 0.9524], ["Ti", 0.6326, 0.5046, 0.8267], ["N", 0.7973, 0.2473, 0.7227], ["O", 0.2776, 0.949, 0.958], ["Ti", 0.1475, 0.5744, 0.9091], ["Ti", 0.1345, 0.4482, 0.7762], ["O", 0.9909, 0.1224, 0.6213], ["Ti", 0.9981, 0.6721, 0.8394], ["O", 0.2323, 0.8642, 0.7937], ["O", 0.4841, 0.5634, 0.7248], ["O", 0.3381, 0.3571, 0.46], ["O", 0.2699, 0.7424, 0.7014], ["O", 0.3259, 0.251, 0.8783], ["Ti", 0.6225, 0.1308, 0.9259], ["Ti", 0.9861, 0.2232, 0.5007], ["O", 0.6911, 0.5123, 0.7622], ["O", 0.6878, 0.3452, 0.8079], ["O", 0.1079, 0.4178, 0.7201], ["O", 0.1157, 0.3616, 0.8305], ["O", 0.8836, 0.7051, 0.8833], ["Ti", 0.6417, 0.6517, 0.7235], ["O", 0.3445, 0.1935, 0.6672], ["O", 0.2808, 0.5383, 0.5389], ["Ti", 0.0344, 0.0626, 0.6724], ["Ti", 0.2776, 0.9159, 0.5949], ["Ti", 0.5401, 0.9387, 0.7367], ["O", 0.1622, 0.6809, 0.4757], ["O", 0.7771, 0.131, 0.8946], ["O", 0.887, 0.5007, 0.7086], ["O", 0.6513, 0.1473, 0.4612], ["O", 0.3973, 0.8715, 0.5616], ["Ti", 0.893, 0.8342, 0.9236], ["Ti", 0.2392, 0.0932, 0.8539], ["O", 0.622, 0.6274, 0.9853], ["Ti", 0.8398, 0.548, 0.6438], ["O", 0.1841, 0.3011, 0.6258], ["Ti", 0.9453, 0.3838, 0.8343], ["O", 0.1503, 0.8152, 0.5872], ["O", 0.9191, 0.2262, 0.8462], ["O", 0.7068, 0.0563, 0.9689], ["O", 0.7259, 0.839, 0.9187], ["Ti", 0.3352, 0.2143, 0.6017], ["O", 0.7237, 0.8322, 0.8288], ["O", 0.4928, 0.9908, 0.494], ["O", 0.6728, 0.6016, 0.8751], ["O", 0.9233, 0.3796, 0.6451], ["O", 0.5564, 0.0071, 0.6723], ["O", 0.5048, 0.1931, 0.614], ["O", 0.3023, 0.4813, 0.7828], ["Ti", 0.2192, 0.324, 0.6854], ["O", 0.943, 0.6654, 0.6337], ["O", 0.4615, 0.7847, 0.9558], ["O", 0.745, 0.558, 0.5996], ["O", 0.9786, 0.8073, 0.8071], ["O", 0.1178, 0.9671, 0.7283], ["O", 0.057, 0.2176, 0.6943], ["O", 0.9492, 0.3848, 0.776], ["Ti", 0.3691, 0.8511, 0.8258], ["O", 0.3614, 0.8966, 0.646], ["Ti", 0.499, 0.8371, 0.5149], ["O", 0.0014, 0.2859, 0.5565], ["O", 0.2895, 0.277, 0.7379], ["O", 0.455, 0.6745, 0.6391], ["Ti", 0.3752, 0.5462, 0.8297], ["O", 0.702, 0.6009, 0.6771], ["O", 0.9067, 0.8383, 0.5563], ["O", 0.4806, 0.3029, 0.7791], ["N", 0.7975, 0.7104, 0.7511], ["N", 0.5492, 0.7928, 0.7078], ["O", 0.3713, 0.3866, 0.9767], ["O", 0.5027, 0.4944, 0.5877], ["Ti", 0.4048, 0.9034, 0.9239], ["O", 0.7282, 0.1403, 0.7914], ["Ti", 0.1398, 0.5657, 0.514], ["O", 0.0306, 0.6146, 0.5525], ["O", 0.9001, 0.8367, 0.4602], ["Ti", 0.8157, 0.8473, 0.783], ["O", 0.4925, 0.4302, 0.8506], ["O", 0.8666, 0.8824, 0.9856], ["O", 0.8894, 0.0176, 0.6911], ["O", 0.2214, 0.5904, 0.9604], ["Ti", 0.6532, 0.2615, 0.756], ["N", 0.3212, 0.4577, 0.6844], ["O", 0.118, 0.1792, 0.8887], ["Ti", 0.6496, 0.7739, 0.8752], ["O", 0.3984, 0.7756, 0.4761], ["O", 0.3634, 0.001, 0.7276], ["O", 0.8597, 0.5498, 0.8241], ["O", 0.3025, 0.9498, 0.8718], ["O", 0.0008, 0.5002, 0.8848], ["O", 0.3584, 0.3059, 0.5571], ["N", 0.6885, 0.8468, 0.4964], ["Ti", 0.0207, 0.2765, 0.6109], ["Ti", 0.506, 0.1689, 0.6679], ["Ti", 0.8483, 0.555, 0.7628], ["Ti", 0.0898, 0.9347, 0.7839], ["O", 0.5577, 0.6948, 0.5451], ["O", 0.4855, 0.8859, 0.7876], ["O", 0.259, 0.4981, 0.8746], ["O", 0.0667, 0.5846, 0.7912], ["O", 0.797, 0.5118, 0.9525], ["O", 0.5112, 0.4765, 0.495], ["O", 0.4984, 0.8309, 0.8733], ["N", 0.8755, 0.3145, 0.465], ["O", 0.543, 0.3171, 0.7027], ["N", 0.9287, 0.0642, 0.4951], ["O", 0.5266, 0.6067, 0.8078], ["O", 0.6367, 0.7942, 0.6167], ["Ti", 0.1891, 0.3308, 0.8871], ["Ti", 0.9463, 0.1365, 0.9008], ["Ti", 0.7355, 0.2151, 0.8436], ["O", 0.9591, 0.9716, 0.9051], ["Ti", 0.0053, 0.7415, 0.5849], ["Ti", 0.424, 0.408, 0.7295], ["O", 0.2726, 0.0787, 0.5841]]}, "definitions": "The barrier for holes is the channel's valence edge less the insulator's, and that for electrons is the insulator's conduction edge less the channel's. By our own rule, the glass's valence edge passes over one filled level for every 20 anions, which in oxides usually puts it 0.2 to 0.7 eV under the highest, and with nitrogen can put it further. Its conduction edge passes over up to as many empty levels that are spread over fewer than ten atoms.", "run_times": ["r²SCAN and HSE06 on the channel's crystal in our DFT code (8 atoms): 227 s on 16 vCPUs (AMD EPYC).", "melt, quench and vibrations of the glass with PET-MAD, 6 runs (105 atoms): 2,280 to 2,873 s each on 4 vCPUs (AMD EPYC).", "r²SCAN relaxation of the glass in our DFT code, 6 runs (105 atoms): 161 to 489 s each on 16 vCPUs (AMD EPYC).", "levels of the glass in our DFT code, once with HSE06 and twice with dielectric-dependent PBE0, 6 runs (105 atoms): 326 to 529 s each on 16 vCPUs (AMD EPYC, Intel Xeon).", "melt and quench of the insulator on the channel with PET-MAD, 10 runs (231 atoms): 1,015 to 1,447 s each on 16 vCPUs (AMD EPYC).", "r²SCAN relaxation of the stack in our DFT code, 10 runs (231 atoms): 223 to 638 s each on 16 vCPUs (AMD EPYC, Intel Xeon)."]}